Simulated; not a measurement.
{"formula": "Ni17S18", "space_group": "R-3m", "property": "relaxed structure and formation energy", "method": {"name": "r²SCAN", "program": "dft", "known_error": "On magnetic metals in our tests, it missed measured formation enthalpies by 0.08 eV per atom and volumes by 2% on average. Its competing phases and elements may have used any of our builds. Put on one zero, their energies agreed within 0.13 meV per atom in nine of ten, but about one magnetic run in fifty ended in another state."}, "notes": ["A learned potential took the relaxation's first steps, and DFT finished it. No distortion of lower symmetry was looked for, except any that an order of spins or orbitals brings, so the crystal may be unstable against one.", "The hull is built from a list of measured and predicted phases of these elements, in the same method. Most of those were relaxed by a learned potential and then loosely by DFT, which in a few left the potential's cell as it was.", "In our tests the cohesive energies of 22 transition metals missed by 0.4 eV per atom on average, and a compound carries its elements' errors in proportion.", "The states at the Fermi level are averaged over about 0.1 eV.", "A label such as Ni1 counts that element's sites, in the structure's order.", "The formation energy is relative to ferromagnetic fcc Ni and orthorhombic S₈.", "Our list of phases has no other structure of this formula, so none was compared.", "Without a U, r²SCAN can turn an insulating sulfide or selenide with moments into a metal, as r²SCAN did GaV₄S₈ in our tests, though most such metals had no gap in HSE06 either.", "r²SCAN can give a metal moments that are too large, or that the real one lacks, and can choose the wrong order."], "values": {"formation_energy_eV_per_atom": -0.464, "energy_above_hull_meV_per_atom": 22, "cohesive_energy_eV_per_atom": 4.24, "band_gap_eV": 0.0, "states_at_fermi_level_per_eV_per_atom": 0.35, "unenhanced_sommerfeld_coefficient_mJ_per_K2_per_mol_of_atoms": 0.82, "density_g_per_cm3": 5.27, "volume_Å3_per_atom": 14.18, "magnetic_order": "ferrimagnetic", "kind_of_order_is_decided_in_this_method": true, "net_moment_μB_per_formula_unit": 1.55, "dimensions_of_bonding": 3, "is_polar": false, "nearest_neighbours_Å": {"Ni–S": 2.31}, "neighbours": {"Ni1, Ni2, Ni4 and Ni5": "6 S at 2.36 to 2.43 Å and 2 Ni at 2.68 to 2.79 Å [NiS₆ octahedron, angles 86 to 93°]", "Ni3": "6 S (3 at 2.31 and 3 at 2.50 Å) and 1 Ni at 2.79 Å [NiS₆ octahedron, angles 86 to 99°]", "S1 and S2": "6 Ni at 2.38 to 2.50 Å", "S3": "5 Ni (1 at 2.31 and 4 at 2.36 Å)"}, "lowest_mixture_of_other_formulas": [{"formula": "NiS", "space_group": "P6_3/mmc", "share_of_atoms": 0.8, "formation_energy_eV_per_atom": -0.486}, {"formula": "Ni3S4", "space_group": "Fd-3m", "share_of_atoms": 0.2, "formation_energy_eV_per_atom": -0.484, "structure_is_from": "the Materials Project"}], "energy_above_that_mixture_meV_per_atom": 22}, "measured": ["Measured on Ni17S18 (P3121): volume 13.97 Å³/atom (diffraction)."], "structure": {"cell": {"a": 10.344, "c": 16.072}, "sites": [["Ni", "3a", 0, 0, 0], ["Ni", "6c", 0, 0, 0.172], ["Ni", "6c", 0, 0, 0.3455], ["Ni", "18f", 0.3293, 0, 0], ["Ni", "18g", 0.3275, 0, 0.5], ["S", "18h", 0.1095, 0.8905, 0.914], ["S", "18h", 0.1116, 0.8884, 0.2524], ["S", "18h", 0.1133, 0.8867, 0.5857]], "relaxed_in": "r²SCAN", "before_relaxation": {"source": "a calculated one from the Materials Project", "space_group": "R-3m", "cell": {"a": 10.302, "c": 15.475}, "sites": [["Ni", "3a", 0, 0, 0], ["Ni", "6c", 0, 0, 0.1742], ["Ni", "6c", 0, 0, 0.3465], ["Ni", "18f", 0.3247, 0, 0], ["Ni", "18g", 0.3222, 0, 0.5], ["S", "18h", 0.1086, 0.8914, 0.9122], ["S", "18h", 0.1113, 0.8887, 0.2536], ["S", "18h", 0.1133, 0.8867, 0.5869]]}}, "notes_on_the_results": {"notes": ["Through its 6 S, each Ni shares faces with 1 to 2 Ni, edges with 5 to 6 Ni, and corners with 10 to 12 Ni (Ni–S–Ni 128 to 133°).", "The relaxed crystal is itself among the listed phases, one from the Materials Project, and the Materials Project or the COD lists a sample in its space group.", "Its Fermi level lies about 0.3 eV below a gap of about 0.4 eV, with 2 holes between them for every 35 atoms."]}, "run_times": {"relaxation_and_ground_state": ["The learned potential PET-OMat, first guess at the structure, which DFT may not use (35 atoms): 12 s on 4 vCPUs (AMD EPYC).", "r²SCAN single point, with its SCF unconverged (35 atoms, 3×3×3 k-mesh, spin-polarised): 5.2 min on 4 vCPUs (AMD EPYC).", "r²SCAN single point (35 atoms, 3×3×3 k-mesh, spin-polarised): 3.3 min on 16 vCPUs (AMD EPYC).", "r²SCAN relaxation (35 atoms, 108 k-points, spin-polarised, 5 steps): 38 s on 16 vCPUs (AMD EPYC).", "r²SCAN single point, 80 runs: from 9 s (35 atoms, 108 k-points, light settings) to 2.6 min (35 atoms, 108 k-points, spin-polarised, light settings) on 16 vCPUs (AMD EPYC), summing to 68 min.", "r²SCAN single point with band energies, 3 runs (35 atoms, 500 k-points, spin-polarised): from 1.9 min (bands at 38 k-points) to 2.5 min (bands at 69 k-points) on 16 vCPUs (AMD EPYC), summing to 6.8 min.", "Together these used 21 vCPU-hours."]}}